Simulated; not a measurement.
{"formula": "ScZrGe", "space_group": "P-62m", "property": "a calculation that gave no result", "of": {"calculation": "magnetocrystalline anisotropy", "settings": {"functional": "r2SCAN", "self-consistent": false}}, "method": {"name": "magnetocrystalline anisotropy, for the crystal as relaxed in r²SCAN", "program": "dft"}, "notes": ["The remaining notes are on the crystal's structure and ground state.", "r²SCAN can give a metal moments that are too large, or that the real one lacks, and can choose the wrong order."], "structure": {"cell": {"a": 7.398, "c": 3.829}, "sites": [["Sc", "3f", 0.2591, 0, 0], ["Zr", "3g", 0.5945, 0, 0.5], ["Ge", "1b", 0, 0, 0.5], ["Ge", "2c", "1/3", "2/3", 0]], "relaxed_in": "r²SCAN", "starting_structure": "a calculated one from the Alexandria database"}, "ground_state": {"method": "r²SCAN", "program": "dft", "energy_above_hull_meV_per_atom": 51, "magnetic_order": "antiferromagnetic"}, "notes_on_the_results": {"notes": ["The anisotropy is not settled, since the spins' response to spin–orbit coupling could not be solved."]}, "run_times": {"this_calculation": ["r²SCAN single point with force-theorem magnetic anisotropy, stopped by an error (18 atoms, 5×5×5 k-mesh, spin-polarised): 1.9 min on 16 vCPUs (AMD EPYC)."]}}